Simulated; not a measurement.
{"formula": "AgIrF6", "space_group": "R-3", "property": "surface energy and band edges", "of": {"face": "(0 1 -1 2)", "termination": "F, with 2 F at 1.03 Å beneath it as cut"}, "method": {"name": "r²SCAN on a slab, with HSE06 for the band edges that are marked so", "program": "dft", "known_error": "Magnets with a gap are untested, and on ten faces of other crystals ionisation energies were on average 0.8 eV too low in r²SCAN and 0.4 eV off in HSE06, and up to 1.7 and 1.1 too low."}, "notes": ["The slab was started in the crystal's magnetic order, and no other was tried at the face.", "The moments are sizes, for each element's outermost atoms, however deep those lie. Each is within a sphere whose radius is about 0.4 of its atom's shortest bond, so a change in that bond at the face changes the value by that alone.", "The cut breaks 6.6 Ag–F (2.33 Å) bonds per nm², for the two new faces together.", "The slab's atoms weren't shaken in DFT, so any distortion that orders the orbitals at the face may have been missed. In our tests with a U on six faces whose ions have a choice of orbitals, shaking lowered two surface energies, by 12 and 23%.", "The slab is bare and stoichiometric. A learned potential (PET-OMat) chose its cut and starting positions, from which r²SCAN relaxed it, with its middle held. A reconstruction may have been missed.", "The remaining notes are on the crystal's structure and ground state.", "The ground state's two gaps alone don't show whether spin–orbit coupling has inverted the bands.", "The magnetic orders were compared without spin–orbit coupling, which is strong on Ir, and can change which is lowest.", "r²SCAN can choose the wrong magnetic order, or give one to a crystal that really has none."], "caution": "Some of these results are doubtful; see the notes after them.", "structure": {"cell": {"a": 5.176, "c": 15.009}, "sites": [["Ag", "3a", 0, 0, 0], ["Ir", "3b", 0, 0, 0.5], ["F", "18f", 0.0232, 0.3099, 0.4263]], "relaxed_in": "r²SCAN", "starting_structure": "a calculated one, made by putting other elements into a structure from the Materials Project or the Crystallography Open Database and relaxing it with the learned potential PET-OMat", "slab": {"atoms": 80, "thickness_A": 19.1, "surface_cell": {"a": 5.84, "b": 10.4, "gamma": 91.0}}}, "values": {"surface_energy_J_per_m2": 0.13, "ionisation_energy_eV": 7.45, "electron_affinity_eV": 7.21, "ionisation_energy_hse06_eV": 8.45, "electron_affinity_hse06_eV": 7.08, "gap_at_face_eV": 0.25, "tensile_surface_stress_averaged_over_directions_N_per_m": 0.3, "outer_atoms_move_out_from_slab_middle_A": {"F": 0.06}, "moment_within_spheres_of_topmost_atoms_μB": {"Ir": 0.81}, "their_moment_within_spheres_in_the_crystal_μB": {"Ir": 0.8}}, "ground_state": {"method": "r²SCAN", "program": "dft", "energy_above_hull_meV_per_atom": 0, "magnetic_order": "antiferromagnetic"}, "notes_on_the_results": {"notes": ["The face is weakly bound and r²SCAN lacks long-range dispersion forces, so its surface energy may be too low.", "The values leave out spin–orbit coupling, which takes the crystal's gap from 0.25 to 0.16 eV, and can move both band edges. If it inverts the bands, the real face may have states that cross the gap.", "The remaining notes are on the crystal's structure and ground state.", "In its magnetic order, a distortion strains the crystal by up to 1.6% and shifts atoms by up to 0.04 Å, which is averaged out in the structure that is given.", "Without a U, the gap in r²SCAN of a compound with moments on an open d shell can be several times too narrow."]}, "run_times": {"this_property": ["The learned potential PET-OMat, first guess at the structure, which DFT may not use (16 atoms): 9 s on 4 vCPUs (AMD EPYC).", "The learned potential PET-OMat, screening and relaxations of candidate slabs, 4 runs: from 2.4 min (at most 96 atoms, 1 face) to 9.7 min (at most 200 atoms, 1 face) on 16 vCPUs, summing to 24 min.", "r²SCAN relaxation in a fixed cell, 6 runs (spin-polarised, cell with vacuum): from 3.0 min (64 atoms, 9 k-points, 11 steps) to 13 min (96 atoms, 9 k-points, 11 steps) on 16 vCPUs, summing to 46 min.", "r²SCAN single point, 12 runs (spin-polarised): from 15 s (16 atoms, 108 k-points) to 5.1 min (96 atoms, 12 k-points, cell with vacuum) on 16 vCPUs, summing to 21 min.", "r²SCAN single point with band energies, 4 runs (spin-polarised): from 33 s (16 atoms, 90 k-points, bands at 1 k-point) to 4.9 min (80 atoms, 15 k-points, bands at 22 k-points, cell with vacuum) on 16 vCPUs, summing to 11 min.", "r²SCAN single point with band energies (16 atoms, 30 k-points, bands at 1 k-point, spin-polarised): 29 s on 4 vCPUs (Intel Xeon).", "HSE06 single point with band energies (16 atoms, 30 k-points, bands at 6 k-points, spin-polarised): 63 s on 16 vCPUs (Intel Xeon).", "HSE06 single point, 3 runs (spin-polarised, cell with vacuum): from 7.6 min to 15 min (both of those: 64 atoms, 4 k-points) on 16 vCPUs (Intel Xeon), summing to 35 min.", "Together these used 37 vCPU-hours.", "These runs were for 3 cuts of its faces together."]}}